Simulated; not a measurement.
{"formula": "Ta5W4Au", "space_group": "P4/mmm", "property": "relaxed structure and formation energy", "method": {"name": "r²SCAN", "program": "dft", "known_error": "On alloys and other crystals with few anions or none in our tests, it missed measured formation enthalpies by 0.05 eV per atom and volumes by 1.5% on average. Its competing phases and elements may have used any of our builds. Put on one zero, their energies agreed within 0.13 meV per atom in nine of ten, but about one magnetic run in fifty ended in another state."}, "notes": ["A learned potential took the relaxation's first steps, and DFT finished it. No distortion of lower symmetry was looked for, except any that an order of spins or orbitals brings, so the crystal may be unstable against one.", "The values with spin–orbit coupling rest on a further run, with no atom moved. All the others leave it out.", "The hull is built from a list of measured and predicted phases of these elements, in the same method. Most of those were relaxed by a learned potential and then loosely by DFT, which in a few left the potential's cell as it was.", "In our tests the cohesive energies of 22 transition metals missed by 0.4 eV per atom on average, and a compound carries its elements' errors in proportion.", "The states at the Fermi level are averaged over about 0.1 eV.", "A label such as Ta1 counts that element's sites, in the structure's order.", "The formation energy is relative to bcc Ta, bcc W and fcc Au.", "Our list of phases has no other structure of this formula, so none was compared."], "structure": {"cell": {"a": 3.259, "c": 16.043}, "sites": [["Ta", "1a", 0, 0, 0], ["Ta", "2g", 0, 0, 0.1996], ["Ta", "2g", 0, 0, 0.3932], ["W", "2h", 0.5, 0.5, 0.0993], ["W", "2h", 0.5, 0.5, 0.3006], ["Au", "1d", 0.5, 0.5, 0.5]], "relaxed_in": "r²SCAN", "before_relaxation": {"source": "a calculated one from the Alexandria database", "space_group": "P4/mmm", "cell": {"a": 3.269, "c": 16.194}, "sites": [["Ta", "1a", 0, 0, 0], ["Ta", "2g", 0, 0, 0.199], ["Ta", "2g", 0, 0, 0.3921], ["W", "2h", 0.5, 0.5, 0.0989], ["W", "2h", 0.5, 0.5, 0.2994], ["Au", "1d", 0.5, 0.5, 0.5]]}}, "values": {"formation_energy_eV_per_atom": -0.065, "energy_above_hull_meV_per_atom": 61, "cohesive_energy_eV_per_atom": 7.57, "band_gap_eV": 0.0, "states_at_fermi_level_per_eV_per_atom": 0.87, "unenhanced_sommerfeld_coefficient_mJ_per_K2_per_mol_of_atoms": 2.05, "density_g_per_cm3": 17.9, "volume_Å3_per_atom": 17.04, "magnetic_order": "none", "formation_energy_with_spin_orbit_eV_per_atom": -0.073, "band_gap_with_spin_orbit_eV": 0.0, "states_at_fermi_level_with_spin_orbit_per_eV_per_atom": 0.84, "dimensions_of_bonding": 3, "is_polar": false, "nearest_neighbours_Å": {"Ta–W": 2.74, "Ta–Au": 2.87}, "neighbours": {"Ta1": "8 W at 2.80 Å and 6 Ta (2 at 3.20 and 4 at 3.26 Å)", "Ta2": "8 W (4 at 2.81 and 4 at 2.82 Å) and 6 Ta (1 at 3.11, 1 at 3.20 and 4 at 3.26 Å)", "Ta3": "4 W at 2.74 Å, 4 Au at 2.87 Å and 6 Ta (1 at 3.11, 4 at 3.26 and 1 at 3.43 Å)", "W1": "8 Ta (4 at 2.80 and 4 at 2.81 Å) and 6 W (1 at 3.19, 1 at 3.23 and 4 at 3.26 Å)", "W2": "8 Ta (4 at 2.74 and 4 at 2.82 Å), 1 Au at 3.20 Å and 5 W (1 at 3.23 and 4 at 3.26 Å)", "Au": "8 Ta at 2.87 Å, 2 W at 3.20 Å and 4 Au at 3.26 Å"}, "lowest_mixture_of_other_formulas": [{"formula": "Ta4W5", "space_group": "P-3m1", "share_of_atoms": 0.45, "formation_energy_eV_per_atom": -0.113, "structure_is_by_analogy": true}, {"formula": "TaW", "space_group": "Imma", "share_of_atoms": 0.3, "formation_energy_eV_per_atom": -0.107, "structure_is_from": "OQMD"}, {"formula": "Ta3Au2", "space_group": "I4/mmm", "share_of_atoms": 0.25, "formation_energy_eV_per_atom": -0.172, "structure_is_by_analogy": true}], "energy_above_that_mixture_meV_per_atom": 61}, "notes_on_the_results": {"notes": ["No lower state came from starting with parallel or opposed spins."]}, "run_times": {"relaxation_and_ground_state": ["The learned potential PET-MAD, first guess at the structure, which DFT may not use (10 atoms): 18 s on 4 vCPUs (Intel Xeon).", "r²SCAN single point, 7 runs (10 atoms): from 10 s (256 k-points, light settings) to 26 s (256 k-points, spin-polarised, light settings) on 4 vCPUs (Intel Xeon), summing to 2.0 min.", "r²SCAN single point, 4 runs (20 atoms, 128 k-points, spin-polarised, light settings): 9 to 19 s each on 16 vCPUs, summing to 58 s.", "r²SCAN relaxation (10 atoms, 256 k-points, 5 steps): 9 s on 16 vCPUs (Intel Xeon).", "r²SCAN single point with band energies (10 atoms, 288 k-points, bands at 141 k-points): 10 s on 16 vCPUs (AMD EPYC).", "r²SCAN single point with density of states (10 atoms, 100 k-points, 800-point k-mesh for the density of states): 15 s on 4 vCPUs (Intel Xeon).", "r²SCAN+SOC single point with density of states (10 atoms, 100 k-points, 800-point k-mesh for the density of states): 19 s on 16 vCPUs (Intel Xeon).", "Together these used 36 vCPU-minutes."]}}